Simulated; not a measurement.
{"material": "amorphous Hf₈₆Zr₁₄ oxynitride with 6% N", "family": "amorphous high-κ oxides", "design": {"base": "Hf", "second": "Zr", "second_percent": 14, "third": null, "third_percent": 0, "fourth": null, "fourth_percent": 0, "nitrogen": 6}, "nominal_atomic_percent": {"Hf": 29.23, "N": 3.96, "O": 62.05, "Zr": 4.76}, "method": "One cell of this glass, which learned potentials quenched from the melt and DFT then relaxed. One cell's values scatter about the glass's. Springs kept the hot anions from pairing. So fast a quench leaves more disorder than a real glass has, and the composition may really crystallise or unmix. VASP then calculated the cells in r²SCAN+rVV10 at one k-point, without spin. A cell counts as relaxed if no force is over 0.15 eV/Å. A learned potential proposes how the ions follow a strain or a field, and directions in which it slides are pinned. That can leave one cell's modulus a fifth too high. The moduli are Voigt's averages, an upper bound. Neighbours are counted within 1.32 times the cation's usual distance to its three nearest anions, and their means are over the cations. The mean bond length averages each kind of bond's median. The formation energy is from the elements' crystals and molecules, whose runs had their own cutoff and k-meshes, with no correction. The electrons' responses are plain r²SCAN's. The spectrum is of independent electrons on a finer mesh, with the empty bands raised by HSE06's shift. Tauc's line is fitted where α is 30,000 to 200,000 per cm, and no gap is given where it ends well below the cells' lowest transitions. The index is at 633 nm, from ε∞ in a finite field, with that spectrum's dispersion.", "check_against_measurements": {"summary": "Against measurements on dense films and bulk glasses of oxides and oxynitrides, this method's mean error, and its root-mean-square error in a change, were: density 1% low and 5% (45 cases); Young's modulus 18% low and 21% (29 cases); index 1% high and 3% (34 cases); dielectric constant κ 3% low and 37% (76 cases); Tauc gap 13% low and 23% (31 cases, and 1 with no value). Over amorphous materials of all sorts, they were 1% high and 2% for 50 bond lengths, and 1% high and 13% for 53 coordination numbers. No formation energy or thermal conductivity was compared.", "properties": {"density": {"bar": "met", "least_change_taken_as_resolved": "12%"}, "Young's modulus": {"bar": "missed, with an error in a change of 21% (23% among films), against a bar of 11% and 64% for predicting no change", "least_change_taken_as_resolved": "26%"}, "refractive index": {"bar": "missed, with an error in a change of 4.1% among films, against a bar of 3.5% and 19% for predicting no change", "least_change_taken_as_resolved": "7%"}, "dielectric constant κ": {"bar": "missed, with an error in a change of 37% (45% among films), against a bar of 15% and 90% for predicting no change", "least_change_taken_as_resolved": "57%"}, "Tauc gap": {"bar": "missed, with an error in a change of 23%, against a bar of 9% and 39% for predicting no change", "least_change_taken_as_resolved": "26%"}, "mean bond length": {"bar": "missed, with an error in a change of 2.7% among films, against a bar of 2% and 22% for predicting no change", "least_change_taken_as_resolved": "4%"}, "mean coordination number": {"bar": "missed, with an error in a change of 13% (15% among films), against a bar of 10% and 69% for predicting no change", "least_change_taken_as_resolved": "17%"}}}, "atoms_in_the_cell": {"Hf": 29, "N": 4, "O": 62, "Zr": 5}, "density_g_per_cm3": 8.959, "youngs_modulus_gpa": 155.74, "mean_coordination": 6.412, "mean_bond_length_angstrom": 2.114, "formation_energy_ev_per_atom": -3.568, "bulk_modulus_gpa": 149.659, "shear_modulus_gpa": 58.701, "failures": [], "structure_from_the_learned_potential": {"cubic_cell_side_angstrom": 10.758, "positions_angstrom": {"Hf": [[4.852, 2.099, 3.225], [5.284, 7.098, 8.215], [2.269, 8.765, 6.483], [4.028, 2.481, 10.355], [6.401, 7.167, 3.057], [0.161, 8.712, 3.464], [5.955, 9.651, 5.199], [4.284, 10.113, 9.084], [1.5, 3.193, 1.272], [7.274, 4.486, 9.029], [5.288, 5.142, 0.808], [7.041, 1.949, 0.719], [2.329, 9.213, 0.982], [8.833, 9.006, 0.823], [4.01, 1.247, 6.418], [7.557, 9.603, 8.053], [10.027, 0.983, 2.092], [2.685, 10.39, 3.812], [1.695, 2.976, 4.541], [0.346, 9.423, 9.349], [7.627, 3.852, 3.31], [2.702, 6.329, 3.472], [5.217, 4.727, 5.947], [9.37, 1.924, 9.482], [2.339, 5.335, 6.568], [10.096, 6.744, 8.102], [1.599, 1.73, 8.221], [10.14, 5.781, 4.186], [5.431, 9.904, 1.481]], "N": [[2.315, 7.008, 5.426], [8.323, 3.412, 10.576], [4.07, 5.599, 7.515], [3.196, 1.569, 4.402]], "O": [[0.694, 6.709, 3.03], [9.553, 4.548, 2.631], [2.034, 4.442, 2.857], [10.663, 2.996, 8.286], [8.783, 5.799, 9.414], [8.368, 2.179, 2.457], [5.807, 3.569, 4.258], [5.965, 3.364, 1.826], [6.066, 8.943, 9.186], [8.177, 3.164, 7.781], [9.338, 9.826, 2.651], [0.225, 9.326, 0.617], [1.129, 9.609, 4.98], [4.569, 6.289, 2.34], [0.611, 4.592, 5.312], [7.357, 8.361, 4.39], [2.039, 2.676, 9.991], [9.419, 5.58, 6.455], [2.224, 10.139, 9.83], [4.233, 9.066, 0.13], [7.136, 5.574, 1.782], [0.266, 7.243, 9.812], [9.771, 7.653, 4.751], [5.728, 6.351, 4.848], [8.037, 5.687, 4.224], [3.392, 4.582, 4.93], [6.931, 8.522, 1.379], [5.449, 2.815, 6.847], [2.395, 8.413, 2.941], [3.444, 4.625, 0.078], [5.245, 8.956, 3.296], [8.244, 2.909, 5.219], [8.648, 7.975, 7.377], [9.309, 7.185, 1.401], [10.709, 1.92, 0.469], [8.516, 0.517, 0.458], [0.606, 8.414, 7.596], [6.142, 0.839, 2.343], [5.946, 6.051, 9.889], [9.007, 9.194, 9.547], [2.482, 2.902, 6.756], [1.064, 5.544, 8.116], [2.383, 0.118, 7.147], [5.439, 0.018, 7.355], [6.205, 8.241, 6.724], [1.012, 10.564, 2.622], [6.714, 5.643, 7.273], [3.744, 1.421, 8.668], [3.668, 8.412, 8.065], [0.5, 4.805, 0.418], [10.723, 0.515, 8.697], [3.567, 10.597, 2.022], [7.679, 10.481, 6.122], [5.387, 0.784, 10.641], [5.771, 3.442, 10.051], [0.612, 2.34, 2.915], [3.439, 2.397, 1.56], [0.225, 2.077, 5.638], [3.856, 9.754, 5.415], [7.872, 0.844, 8.487], [2.451, 7.264, 0.509], [5.686, 0.975, 4.968]], "Zr": [[1.802, 5.892, 10.098], [9.864, 3.466, 6.455], [7.138, 1.662, 6.559], [9.254, 5.335, 0.752], [7.749, 6.975, 5.847]]}}, "structure_relaxed_by_dft": {"cubic_cell_side_angstrom": 10.738, "positions_angstrom": {"Hf": [[4.851, 2.094, 3.221], [5.284, 7.092, 8.203], [2.261, 8.741, 6.471], [4.021, 2.47, 10.336], [6.397, 7.155, 3.042], [0.16, 8.682, 3.442], [5.941, 9.641, 5.183], [4.266, 10.097, 9.061], [1.501, 3.176, 1.271], [7.245, 4.476, 9.01], [5.28, 5.131, 0.812], [7.027, 1.938, 0.716], [2.315, 9.208, 0.987], [8.802, 8.996, 0.833], [4.006, 1.255, 6.41], [7.541, 9.6, 8.032], [10.003, 0.988, 2.1], [2.675, 10.37, 3.814], [1.701, 2.972, 4.532], [0.333, 9.399, 9.342], [7.611, 3.857, 3.282], [2.7, 6.318, 3.457], [5.219, 4.724, 5.929], [9.363, 1.938, 9.467], [2.338, 5.302, 6.566], [10.064, 6.726, 8.082], [1.597, 1.711, 8.213], [10.115, 5.767, 4.17], [5.413, 9.883, 1.469]], "N": [[2.312, 6.987, 5.409], [8.309, 3.425, 10.568], [4.062, 5.581, 7.524], [3.197, 1.561, 4.404]], "O": [[0.689, 6.68, 3.011], [9.537, 4.53, 2.613], [2.034, 4.422, 2.852], [10.659, 2.998, 8.284], [8.751, 5.79, 9.39], [8.342, 2.175, 2.452], [5.801, 3.572, 4.249], [5.947, 3.357, 1.82], [6.056, 8.933, 9.173], [8.176, 3.161, 7.781], [9.319, 9.817, 2.646], [0.218, 9.272, 0.627], [1.129, 9.583, 4.964], [4.564, 6.282, 2.333], [0.6, 4.579, 5.303], [7.349, 8.367, 4.368], [2.029, 2.641, 9.989], [9.392, 5.58, 6.433], [2.209, 10.134, 9.81], [4.212, 9.05, 0.12], [7.115, 5.562, 1.771], [0.236, 7.208, 9.813], [9.754, 7.641, 4.738], [5.719, 6.359, 4.843], [8.013, 5.703, 4.185], [3.389, 4.572, 4.923], [6.909, 8.498, 1.375], [5.448, 2.82, 6.836], [2.381, 8.387, 2.929], [3.428, 4.592, 0.088], [5.22, 8.937, 3.29], [8.235, 2.946, 5.206], [8.642, 7.982, 7.354], [9.281, 7.183, 1.448], [10.68, 1.913, 0.473], [8.499, 0.512, 0.461], [0.614, 8.388, 7.605], [6.132, 0.832, 2.332], [5.927, 6.039, 9.87], [8.987, 9.19, 9.536], [2.482, 2.897, 6.74], [1.047, 5.531, 8.096], [2.391, 0.106, 7.139], [5.447, 0.021, 7.34], [6.196, 8.241, 6.71], [1.021, 10.527, 2.591], [6.694, 5.641, 7.253], [3.738, 1.424, 8.637], [3.661, 8.396, 8.049], [0.511, 4.779, 0.406], [10.703, 0.518, 8.699], [3.562, 10.571, 2.024], [7.671, 10.471, 6.108], [5.365, 0.775, 10.621], [5.764, 3.432, 10.034], [0.615, 2.315, 2.92], [3.437, 2.373, 1.563], [0.237, 2.063, 5.652], [3.85, 9.734, 5.41], [7.858, 0.851, 8.478], [2.451, 7.252, 0.495], [5.677, 0.98, 4.95]], "Zr": [[1.814, 5.878, 10.063], [9.854, 3.465, 6.45], [7.132, 1.663, 6.55], [9.272, 5.341, 0.729], [7.741, 6.981, 5.822]]}}, "run_times": ["melt and quench on the learned potential PET-MAD-S 1.6 (with VASP's single points, to correct its pressure), 6 runs (100 atoms): 3,755 to 12,207 s each on 4 vCPUs (AMD EPYC, Intel Xeon).", "r²SCAN+rVV10 relaxation in VASP, 6 runs (100 atoms): 249 to 610 s each on 16 vCPUs (AMD EPYC, Intel Xeon).", "r²SCAN response to a field in VASP, 4 runs (100 atoms): 1,389 to 2,123 s each on 16 vCPUs (AMD EPYC, Intel Xeon).", "r²SCAN+rVV10 force constants in VASP, 4 runs (100 atoms): 535 to 750 s each on 16 vCPUs (AMD EPYC).", "r²SCAN+rVV10 elastic constants in VASP, with no result: 1,641 s on 16 vCPUs (AMD EPYC).", "HSE06 levels in VASP, 4 runs (100 atoms): 169 to 288 s each on 16 vCPUs (AMD EPYC, Intel Xeon).", "r²SCAN optical spectrum in VASP, 4 runs (100 atoms): 582 to 983 s each on 16 vCPUs (AMD EPYC).", "r²SCAN+rVV10 elastic constants in VASP, 5 runs (100 atoms): 853 to 1,271 s each on 16 vCPUs (AMD EPYC, Intel Xeon)."]}